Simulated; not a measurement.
{"material": "amorphous Ga₀.₅Si₀.₅O₁.₅N₀.₁₇ on GaN", "family": "amorphous insulators on GaN and silicon carbide", "design": {"channel": "GaN", "host": "Si", "guest": "Ga", "share": 0.5, "nitrogen": 0.1}, "what": "one cell of amorphous Ga₀.₅Si₀.₅O₁.₅N₀.₁₇", "formula": "Ga23N7O70Si23", "method": "Quenched from the melt with the learned potential PET-MAD, which also gave the vibrations, and relaxed with its cell in r²SCAN (our DFT code). The gap with vibrations is from one snapshot, so its difference from the gap at rest is noisy. A gap is at Γ. It passes over one filled level for every 20 anions, and up to as many empty ones that are spread over fewer than ten atoms. The optical permittivity is from r²SCAN in VASP.", "check_against_measurements": {"summary": "Barriers for holes were compared with 18 photoemission values from three groups, mostly of simple oxides on GaN. A change of insulator within one group's values was 0.63 eV off, against 1.03 eV for predicting no change, but among the metal oxides alone it was hardly better than predicting no change. Barriers for electrons failed the same check (1.6 eV off, no better than no change), and oxynitrides, the interface's own dipole and the other properties are unchecked.", "properties": {"barrier for holes": {"bar": "missed, with an error in a change of 0.63 eV, where 0.5 was allowed and predicting no change gives 1.03", "least_change_taken_as_resolved": "0.65 eV"}}, "failed": {"barrier for electrons": "an error in a change of 1.63 eV, against a bar of 0.50 and 1.60 for predicting no change"}}, "known_limit": "Against 12 measured cases on GaN and SiC, ten of this method's conduction edges were within about 0.8 eV, as often high as low. MgO's was about 3 eV too low, and that of an oxide of Al and Ti 1.5 eV too high. So a change in the barrier for electrons between insulators was no better than predicting none.", "caveats": ["By our own rule, a cell is partly crystallised if its cations' strongest Bragg peak is over half a perfect crystal's. Glassy ones have 0.15 to 0.4 of it, and some lie between.", "The hybrid's gaps of these glasses can miss those of real films by about 2 eV either way. Silica's is 9.9 eV against a measured 8.9 (Afanas'ev and Stesmans, 2000), and MgO's barriers on GaN are 2.3 eV for holes and 0.1 for electrons, against a measured 1.2 and 2.8 (Supardan and colleagues, 2019)."], "quench_ps": 14.1, "partly_crystallised": false, "density_g_cm3": 3.239, "optical_permittivity_zz": 2.583, "gap_ev": {"r2scan": 3.483, "hse06": 4.567, "dielectric_dependent_pbe0": 6.638, "dielectric_dependent_pbe0_with_vibrations": 6.167}, "cations": {"Ga": {"anions_around": 4.043, "median_bond_angstrom": 1.857}, "Si": {"anions_around": 4.0, "median_bond_angstrom": 1.627}}, "largest_force_left_ev_angstrom": 0.037, "structure_from_learned_potential": {"lattice_angstrom": [[12.122, 0.0, 0.0], [0.0, 12.122, 0.0], [0.0, 0.0, 12.122]], "sites_fractional": [["O", 0.6765, 0.8836, 0.603], ["O", 0.7009, 0.812, 0.4017], ["N", 0.7421, 0.0432, 0.2376], ["O", 0.2722, 0.7112, 0.7464], ["O", 0.8049, 0.4887, 0.5224], ["O", 0.5401, 0.1924, 0.685], ["O", 0.1235, 0.987, 0.1159], ["Si", 0.9343, 0.5856, 0.8253], ["O", 0.0724, 0.3662, 0.9171], ["O", 0.7536, 0.6064, 0.3483], ["O", 0.5753, 0.9886, 0.7543], ["N", 0.4844, 0.9057, 0.2983], ["O", 0.1709, 0.7004, 0.4902], ["O", 0.5292, 0.7774, 0.7297], ["Ga", 0.9766, 0.2645, 0.6743], ["O", 0.2529, 0.0578, 0.9529], ["Si", 0.4122, 0.4787, 0.8316], ["Ga", 0.0856, 0.1372, 0.1624], ["O", 0.3243, 0.6868, 0.3383], ["Si", 0.0655, 0.8913, 0.2016], ["O", 0.1573, 0.6033, 0.2248], ["Si", 0.135, 0.4199, 0.5311], ["Si", 0.3093, 0.1609, 0.3023], ["Ga", 0.1984, 0.588, 0.7222], ["Si", 0.8785, 0.039, 0.2716], ["O", 0.7379, 0.1076, 0.0111], ["Ga", 0.8614, 0.8477, 0.8519], ["O", 0.0269, 0.3673, 0.584], ["O", 0.4543, 0.5427, 0.9382], ["Ga", 0.2435, 0.6423, 0.0991], ["Ga", 0.1221, 0.2186, 0.8833], ["Ga", 0.4341, 0.9921, 0.169], ["O", 0.8944, 0.6398, 0.1354], ["O", 0.722, 0.8328, 0.8128], ["Si", 0.9431, 0.9976, 0.5147], ["Si", 0.3447, 0.1429, 0.8958], ["Ga", 0.1857, 0.9513, 0.4268], ["O", 0.1396, 0.6269, 0.9901], ["O", 0.6977, 0.3982, 0.3376], ["O", 0.3483, 0.4645, 0.3851], ["Si", 0.8613, 0.5195, 0.0756], ["O", 0.8317, 0.2849, 0.6862], ["Ga", 0.411, 0.7007, 0.6928], ["N", 0.7053, 0.7877, 0.1897], ["Si", 0.6825, 0.7115, 0.3059], ["O", 0.4255, 0.3609, 0.5568], ["Ga", 0.5163, 0.4698, 0.5967], ["N", 0.9317, 0.9142, 0.2252], ["O", 0.8806, 0.8788, 0.5214], ["O", 0.4514, 0.5454, 0.7176], ["Si", 0.3441, 0.3511, 0.4544], ["Ga", 0.4408, 0.749, 0.258], ["O", 0.6262, 0.3938, 0.6892], ["Ga", 0.8435, 0.8164, 0.1365], ["Ga", 0.2748, 0.5288, 0.2812], ["O", 0.148, 0.8836, 0.3022], ["O", 0.9605, 0.9419, 0.7934], ["O", 0.9064, 0.8365, 0.9997], ["O", 0.3758, 0.2505, 0.3725], ["Si", 0.3002, 0.7254, 0.4659], ["O", 0.0646, 0.549, 0.7969], ["O", 0.5761, 0.0089, 0.1169], ["Ga", 0.0171, 0.6506, 0.2211], ["Si", 0.9333, 0.0659, 0.7572], ["O", 0.0631, 0.1973, 0.0287], ["O", 0.8965, 0.0556, 0.4043], ["O", 0.7392, 0.4799, 0.1036], ["O", 0.2663, 0.2466, 0.8699], ["Si", 0.6254, 0.8675, 0.7277], ["Ga", 0.148, 0.4911, 0.9184], ["O", 0.3937, 0.6786, 0.5441], ["O", 0.5996, 0.5295, 0.492], ["O", 0.2933, 0.4934, 0.1264], ["O", 0.4414, 0.1736, 0.9828], ["O", 0.6261, 0.2247, 0.1538], ["Si", 0.4873, 0.0688, 0.6939], ["O", 0.3053, 0.8625, 0.474], ["O", 0.3299, 0.9142, 0.0966], ["Ga", 0.6442, 0.9208, 0.2477], ["O", 0.4647, 0.3554, 0.8185], ["Si", 0.0621, 0.6301, 0.457], ["O", 0.9574, 0.7189, 0.8411], ["O", 0.4557, 0.0234, 0.5713], ["Si", 0.7665, 0.1873, 0.906], ["O", 0.91, 0.0724, 0.6217], ["O", 0.0992, 0.5029, 0.4275], ["O", 0.3019, 0.0492, 0.3807], ["Si", 0.8588, 0.597, 0.5917], ["O", 0.7786, 0.6983, 0.5688], ["Si", 0.572, 0.292, 0.766], ["O", 0.2074, 0.4972, 0.6094], ["O", 0.1898, 0.1887, 0.2551], ["Ga", 0.4782, 0.2545, 0.1039], ["N", 0.8475, 0.5492, 0.7226], ["O", 0.1707, 0.8523, 0.9516], ["Si", 0.707, 0.5011, 0.42], ["O", 0.9876, 0.6821, 0.3615], ["O", 0.9861, 0.6258, 0.5671], ["N", 0.0349, 0.1632, 0.7713], ["O", 0.0758, 0.9864, 0.515], ["O", 0.9472, 0.1384, 0.2141], ["O", 0.9537, 0.431, 0.1172], ["O", 0.5576, 0.6676, 0.2989], ["O", 0.216, 0.3239, 0.4863], ["Ga", 0.4412, 0.5191, 0.0849], ["Ga", 0.4244, 0.9613, 0.4398], ["Si", 0.6766, 0.1024, 0.1285], ["Ga", 0.9675, 0.3177, 0.0212], ["O", 0.8189, 0.1005, 0.8192], ["Ga", 0.7779, 0.4176, 0.6809], ["O", 0.6558, 0.2499, 0.8596], ["N", 0.5053, 0.3987, 0.1492], ["Si", 0.7604, 0.8214, 0.5228], ["O", 0.3917, 0.6792, 0.1263], ["O", 0.8457, 0.2848, 0.9464], ["O", 0.3866, 0.0825, 0.7832], ["Si", 0.2248, 0.9488, 0.0223], ["Ga", 0.6523, 0.3919, 0.193], ["O", 0.0728, 0.7738, 0.1342], ["O", 0.3959, 0.1384, 0.1991], ["Ga", 0.0492, 0.7658, 0.9695], ["O", 0.8884, 0.5385, 0.9423], ["O", 0.275, 0.4867, 0.8322]]}, "structure_after_r2scan": {"lattice_angstrom": [[12.088, -0.285, -0.06], [-0.285, 12.222, -0.333], [-0.06, -0.333, 12.049]], "sites_fractional": [["O", 0.6921, 0.8853, 0.624], ["O", 0.6934, 0.8067, 0.4188], ["N", 0.7437, 0.0423, 0.2284], ["O", 0.2764, 0.7056, 0.7514], ["O", 0.8041, 0.4906, 0.5167], ["O", 0.5363, 0.1912, 0.6893], ["O", 0.1195, 0.986, 0.111], ["Si", 0.9353, 0.5838, 0.8243], ["O", 0.0789, 0.3682, 0.9221], ["O", 0.7472, 0.6088, 0.3494], ["O", 0.5781, 0.9955, 0.7636], ["N", 0.4841, 0.9061, 0.2936], ["O", 0.1743, 0.6941, 0.4962], ["O", 0.5324, 0.7827, 0.7412], ["Ga", 0.9715, 0.2522, 0.6643], ["O", 0.2502, 0.0552, 0.9519], ["Si", 0.4136, 0.4821, 0.8298], ["Ga", 0.0861, 0.1356, 0.1584], ["O", 0.3233, 0.6894, 0.3403], ["Si", 0.0653, 0.8951, 0.2006], ["O", 0.1569, 0.6039, 0.2223], ["Si", 0.1273, 0.4105, 0.5198], ["Si", 0.3153, 0.1589, 0.3011], ["Ga", 0.198, 0.5837, 0.7186], ["Si", 0.8788, 0.0387, 0.2698], ["O", 0.7286, 0.112, 0.0054], ["Ga", 0.8639, 0.8466, 0.8596], ["O", 0.0214, 0.3482, 0.5685], ["O", 0.4538, 0.546, 0.9425], ["Ga", 0.2485, 0.6411, 0.1014], ["Ga", 0.1238, 0.2232, 0.8837], ["Ga", 0.4313, 0.9843, 0.1649], ["O", 0.8915, 0.6433, 0.1392], ["O", 0.7193, 0.8468, 0.8366], ["Si", 0.9431, 0.0013, 0.5112], ["Si", 0.3425, 0.1361, 0.8917], ["Ga", 0.1893, 0.9609, 0.4291], ["O", 0.145, 0.6294, 0.9899], ["O", 0.6963, 0.3979, 0.3321], ["O", 0.3441, 0.4716, 0.3857], ["Si", 0.8625, 0.5204, 0.0739], ["O", 0.829, 0.2822, 0.6798], ["Ga", 0.4147, 0.7015, 0.6969], ["N", 0.7035, 0.7845, 0.1997], ["Si", 0.6765, 0.712, 0.3147], ["O", 0.4157, 0.3662, 0.5565], ["Ga", 0.5205, 0.4666, 0.6003], ["N", 0.9321, 0.9137, 0.2278], ["O", 0.8846, 0.8801, 0.5189], ["O", 0.456, 0.5487, 0.7191], ["Si", 0.3403, 0.3578, 0.4472], ["Ga", 0.4423, 0.7491, 0.2602], ["O", 0.6276, 0.3914, 0.6862], ["Ga", 0.8421, 0.8056, 0.1414], ["Ga", 0.2716, 0.5342, 0.2836], ["O", 0.1528, 0.8945, 0.2987], ["O", 0.9508, 0.947, 0.7939], ["O", 0.9059, 0.8283, 0.0052], ["O", 0.3818, 0.2609, 0.3625], ["Si", 0.3003, 0.7324, 0.4691], ["O", 0.0635, 0.5459, 0.7956], ["O", 0.5729, 0.0017, 0.1114], ["Ga", 0.02, 0.6534, 0.2225], ["Si", 0.9272, 0.0682, 0.7593], ["O", 0.0684, 0.2048, 0.0323], ["O", 0.8917, 0.0563, 0.4049], ["O", 0.7406, 0.4743, 0.0983], ["O", 0.2705, 0.2404, 0.8701], ["Si", 0.6298, 0.8754, 0.7436], ["Ga", 0.1511, 0.4951, 0.9136], ["O", 0.397, 0.6964, 0.5462], ["O", 0.599, 0.5267, 0.4935], ["O", 0.2942, 0.4943, 0.1288], ["O", 0.4449, 0.1677, 0.976], ["O", 0.623, 0.2206, 0.1576], ["Si", 0.4901, 0.0648, 0.6975], ["O", 0.3021, 0.8688, 0.4725], ["O", 0.3212, 0.9095, 0.0888], ["Ga", 0.6422, 0.92, 0.2373], ["O", 0.4674, 0.3619, 0.8167], ["Si", 0.0619, 0.6232, 0.4597], ["O", 0.9586, 0.7175, 0.8389], ["O", 0.4687, 0.0136, 0.5721], ["Si", 0.7631, 0.1925, 0.9062], ["O", 0.9086, 0.0758, 0.6212], ["O", 0.0911, 0.4961, 0.4238], ["O", 0.3119, 0.056, 0.3861], ["Si", 0.8589, 0.5983, 0.5946], ["O", 0.7861, 0.7013, 0.5789], ["Si", 0.573, 0.2964, 0.768], ["O", 0.2006, 0.4883, 0.6054], ["O", 0.1941, 0.1778, 0.2565], ["Ga", 0.4768, 0.2472, 0.1039], ["N", 0.845, 0.5471, 0.7213], ["O", 0.1584, 0.8537, 0.9387], ["Si", 0.7045, 0.5026, 0.4173], ["O", 0.9908, 0.6764, 0.3659], ["O", 0.9883, 0.6233, 0.5713], ["N", 0.0302, 0.168, 0.7724], ["O", 0.0767, 1.0, 0.5115], ["O", 0.9509, 0.1368, 0.2164], ["O", 0.9585, 0.4441, 0.1191], ["O", 0.5505, 0.6649, 0.3032], ["O", 0.2106, 0.3221, 0.4677], ["Ga", 0.4419, 0.5118, 0.0856], ["Ga", 0.4279, 0.9622, 0.436], ["Si", 0.6737, 0.1009, 0.125], ["Ga", 0.9759, 0.323, 0.0276], ["O", 0.8122, 0.1066, 0.8149], ["Ga", 0.7808, 0.412, 0.67], ["O", 0.6585, 0.2604, 0.8612], ["N", 0.5063, 0.3943, 0.1413], ["Si", 0.764, 0.8206, 0.5342], ["O", 0.3953, 0.6828, 0.1247], ["O", 0.8493, 0.2859, 0.9561], ["O", 0.3815, 0.0724, 0.7774], ["Si", 0.2189, 0.9473, 0.0159], ["Ga", 0.6528, 0.3885, 0.1869], ["O", 0.0737, 0.7739, 0.1356], ["O", 0.3979, 0.1303, 0.1962], ["Ga", 0.0475, 0.7593, 0.9727], ["O", 0.8925, 0.5396, 0.9421], ["O", 0.2761, 0.4847, 0.8259]]}, "run_times": ["r²SCAN and HSE06 on the channel's crystal in our DFT code (4 atoms): 11 s on 16 vCPUs (Intel Xeon).", "melt, quench and vibrations of the glass with PET-MAD, 6 runs (123 atoms): 1,172 to 3,433 s each on 4 vCPUs (AMD EPYC, Intel Xeon).", "r²SCAN relaxation of the glass in our DFT code, 6 runs (123 atoms): 211 to 495 s each on 16 vCPUs (AMD EPYC, Intel Xeon).", "levels of the glass in our DFT code, once with HSE06 and twice with dielectric-dependent PBE0, 6 runs (123 atoms): 395 to 811 s each on 16 vCPUs (AMD EPYC, Intel Xeon).", "melt and quench of the insulator on the channel with PET-MAD, 10 runs (305 atoms): 1,363 to 1,988 s each on 16 vCPUs (AMD EPYC).", "r²SCAN relaxation of the stack in our DFT code, 10 runs (395 atoms): 344 to 1,067 s each on 16 vCPUs (Intel Xeon)."]}